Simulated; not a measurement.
{"formula": "Bi2SnTe4", "space_group": "R-3m", "property": "electric field gradients and quadrupole couplings", "method": {"name": "r²SCAN+rVV10", "program": "dft", "known_error": "In our tests on 74 crystals, 83 quadrupole couplings of various elements lay typically 10% from the measured ones, and within 25% four times in five, though small ones can be far off."}, "notes": ["The gradients are for atoms at rest. Vzz is the tensor's principal value of largest size. A coupling is the size of eQVzz/h, for the isotope's tabulated quadrupole moment Q (Stone, IAEA, INDC(NDS)-0833, 2021, and for Bi arXiv:2503.19488). A site's number counts its element's sites in the structure's order. The gradients are calculated with harder PAW data than usual, which can change the gradients at elements other than Bi by about a tenth.", "Spin–orbit coupling is left out, which can move the gradients at and beside Bi, Sn and Te. In our tests it moved some heavy elements' by next to nothing, and Bi's in Bi₂Se₃ by over half.", "The remaining notes are on the crystal's structure and ground state.", "Without spin–orbit coupling, the gap in r²SCAN+rVV10 of a compound of Pb, Bi or Po can be far wider than the real one, as it is in PbTe and Bi₂Te₃.", "With spin–orbit coupling a gap in r²SCAN+rVV10 is usually too narrow, so it needn't be nearer the real one than the gap without."], "caution": "The crystal's structure or ground state is in some doubt; see the notes after the results.", "structure": {"cell": {"a": 4.416, "c": 42.382}, "sites": [["Bi", "6c", 0, 0, 0.4253], ["Sn", "3a", 0, 0, 0], ["Te", "6c", 0, 0, 0.132], ["Te", "6c", 0, 0, 0.2897]], "relaxed_in": "r²SCAN+rVV10", "starting_structure": "a calculated one from the Materials Project"}, "values": {"sites": {"Bi": {"Vzz_1e21_V_per_m2": 1.08, "asymmetry": 0.0, "Vzz_axis": "along c", "isotope": "209Bi", "quadrupole_coupling_size_MHz": 11.0, "highest_NQR_line_MHz": 1.84}, "Sn": {"Vzz_1e21_V_per_m2": 0.58, "asymmetry": 0.0}, "Te1": {"Vzz_1e21_V_per_m2": -5.52, "asymmetry": 0.0}, "Te2": {"Vzz_1e21_V_per_m2": 6.8, "asymmetry": 0.0}}}, "ground_state": {"method": "r²SCAN+rVV10", "program": "dft", "energy_above_hull_meV_per_atom": 0, "magnetic_order": "none"}, "notes_on_the_results": {"notes": ["By Löwdin's projections, Bi's p orbital along the axis of Vzz holds 0.87 electrons, and the two across it 0.88 each on average. These counts move charge from anions to cations, so they compare only between sites with like neighbours, and to about 0.03 electron. In our tests an imbalance of under 0.2 electron followed the gradient poorly.", "The remaining notes are on the crystal's structure and ground state.", "Learned potentials relaxed some other structures of this formula and put them higher, and DFT didn't calculate them, so one may still be lower."]}, "run_times": {"this_property": ["r²SCAN+rVV10 single point with electric field gradients (7 atoms, 196 k-points, 800 eV cutoff): 31 s on 4 vCPUs (AMD EPYC).", "r²SCAN+rVV10 single point (7 atoms, 196 k-points): 19 s on 4 vCPUs (AMD EPYC).", "Together these used 3.3 vCPU-minutes."]}}